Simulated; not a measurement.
{"formula": "C8H8Cl2CuN4O8", "space_group": "C2/c", "property": "orbital make-up of the electronic states", "method": {"name": "r²SCAN+rVV10, with Löwdin's projections of the states", "program": "our DFT code", "known_error": "In our tests on 61 crystals, our DFT code and VASP agreed within 0.05 eV on a centre and 1 point on a share nine times in ten, but another choice of orbitals often changes a share by 10 to 60% of itself, and typically moves a centre by 0.1 eV, or by 0.3 for an early metal's d and 0.7 for a metal's p."}, "notes": ["Our DFT code projects the states on free atoms' orbitals, made orthogonal by Löwdin's method, and our own script averages over energy, so counts and shares are approximate.", "A shell's centre is the mean energy of the middle 80% of its filled states, over all its element's atoms, and its marks are the means around their 10% and 90% points. Its count includes its share of the bonds, so a formally empty shell has one too.", "What a shell has below the lowest energy that is counted, as in the 2s bands of N, O and F, is left out, so its count can be short.", "Energies are from the valence-band top, and states are counted down to −12 eV. A shell may have gaps between its marks, so its centre is a mean and needn't be a level. Weight in a distant band can pull a mark far out, and the centre too.", "The shares of the highest filled and the lowest empty state are means over any states that are degenerate with them. Those within 0.3 eV can differ, since a flatter band nearby can outweigh that state.", "The rest of the states lies in shells that aren't named, such as most elements' outer s, or in no orbital, as between the atoms. Most metals' empty p shells aren't projected on, so their neighbours' counts and shares take in part of that weight.", "The remaining notes are on the crystal's structure and ground state.", "Without a U, the gap in r²SCAN+rVV10 of a compound with moments on an open d shell can be several times too narrow.", "r²SCAN+rVV10 can choose the wrong magnetic order, or give one to a crystal that really has none."], "structure": {"cell": {"a": 13.728, "b": 9.62, "c": 9.766, "beta": 97.97}, "sites": [["Cu", "4e", 0, 0.2501, 0.25], ["C", "8f", 0.0728, 0.0117, 0.4225], ["C", "8f", 0.0764, 0.0858, 0.0276], ["C", "8f", 0.0773, 0.4803, 0.4324], ["C", "8f", 0.0793, 0.4209, 0.0361], ["O", "8f", 0.1571, 0.2274, 0.615], ["O", "8f", 0.1735, 0.2601, 0.2942], ["O", "8f", 0.2061, 0.2452, 0.8567], ["O", "8f", 0.2258, 0.4377, 0.7127], ["N", "8f", 0.0021, 0.4009, 0.1033], ["N", "8f", 0.0036, 0.0981, 0.1045], ["H", "8f", 0.1328, 0.0199, 0.3618], ["H", "8f", 0.1397, 0.1528, 0.0489], ["H", "8f", 0.1403, 0.4646, 0.3791], ["H", "8f", 0.1452, 0.3612, 0.0661], ["Cl", "8f", 0.2272, 0.2873, 0.7216]], "relaxed_in": "r²SCAN+rVV10", "starting_structure": "a measured one, of the deuterated compound, from the Crystallography Open Database"}, "values": {"filled_shells": {"Cu 3d": {"electrons_per_atom": 9.3, "centre_eV": -2.06, "lower_mark_eV": -4.4, "upper_mark_eV": -0.6}, "C 2p": {"electrons_per_atom": 2.6, "centre_eV": -5.37, "lower_mark_eV": -9.6, "upper_mark_eV": -1.4}, "O 2p": {"electrons_per_atom": 4.7, "centre_eV": -3.26, "lower_mark_eV": -8.0, "upper_mark_eV": -0.8}, "N 2p": {"electrons_per_atom": 3.4, "centre_eV": -5.16, "lower_mark_eV": -9.6, "upper_mark_eV": -2.1}, "H 1s": {"electrons_per_atom": 0.6, "centre_eV": -6.19, "lower_mark_eV": -9.7, "upper_mark_eV": -3.6}, "Cl 3p": {"electrons_per_atom": 1.4, "centre_eV": -7.8, "lower_mark_eV": -8.3, "upper_mark_eV": -5.7}}, "shares_within_0.3_eV_of_the_valence_band_top_percent": {"Cu 3d": 36, "N 2p": 33, "C 2p": 8, "O 2p": 7, "H 1s": 3, "the rest": 12}, "shares_within_0.3_eV_of_the_conduction_band_bottom_percent": {"Cu 3d": 56, "N 2p": 26, "C 2p": 4, "H 1s": 3, "the rest": 12}, "shares_of_the_highest_filled_state_percent": {"N 2p": 41, "Cu 3d": 28, "C 2p": 11, "H 1s": 4, "O 2p": 1, "the rest": 14}, "shares_of_the_lowest_empty_state_percent": {"Cu 3d": 56, "N 2p": 25, "C 2p": 4, "H 1s": 2, "the rest": 12}}, "ground_state": {"method": "r²SCAN+rVV10", "program": "our DFT code", "energy_above_hull_meV_per_atom": 748, "magnetic_order": "antiferromagnetic"}, "run_times": {"this_property": ["Our DFT code, r²SCAN+rVV10 single point with density of states (62 atoms, 48 k-points, 294-point k-mesh for the density of states, spin-polarised): 11 min on 16 vCPUs (AMD EPYC)."]}}